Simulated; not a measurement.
{"formula": "LaScAgGa", "space_group": "F-43m", "property": "optical response and colour of a metal", "method": {"name": "r²SCAN", "program": "dft", "known_error": "In our tests on 21 metals, its reflectance near 633 nm missed the measured one by 4 percentage points in the median, but by 19 to 28 in copper, TiN and AuAl₂, and in an earlier test by 38 in VN."}, "notes": ["The spectrum is that of independent particles, without local fields or spin–orbit coupling. The free electrons' damping isn't calculated, but taken as 0.1 eV. The transitions between bands are smeared by 0.1 eV, and their lifetimes, which would smooth peaks and dips, are left out.", "A reflectance is a flat surface's at normal incidence, and the colour is that of its mirror reflection in daylight. They and ε are means over polarisations. The film is free-standing and has that mean ε, and the sunlight is AM1.5G. The sphere is far smaller than the wavelength, and a value for a range is a mean over photon energy. The dip is the lowest clear local minimum from 390 to 750 nm, and its place is only rough.", "r²SCAN puts the filled d bands of Ag too high, so any transitions from them begin too low, in a true metal by some tenths of an eV. r²SCAN misplaces the f levels of La, so the transitions from or to them are unreliable.", "The lowest plasmon is taken as the first energy at which ε₁ rises through zero with an ε₂ under 2, or under 5 if that zero is sharp. The strongest peak of energy loss can lie far higher. Over 8 eV ε₁ often grazes zero, so the plasmon can be many eV wide, and another zero could have counted. Its energy hasn't been tested against measurement."], "structure": {"cell": {"a": 7.241}, "sites": [["La", "4a", 0, 0, 0], ["Sc", "4b", 0.5, 0.5, 0.5], ["Ag", "4c", 0.25, 0.25, 0.25], ["Ga", "4d", 0.75, 0.75, 0.75]], "relaxed_in": "r²SCAN", "starting_structure": "a calculated one from the Alexandria database"}, "values": {"unscreened_plasma_energy_of_free_electrons_eV": 2.55, "lowest_plasmon_eV": 12.23, "interband_onset_eV": null, "reflectance_percent": {"450 nm": 48, "550 nm": 42, "633 nm": 50, "650 nm": 52}, "permittivity_at_633_nm": {"ε1": -1.6, "ε2": 14}, "dip_in_reflectance": {"wavelength_nm": 560, "reflectance_percent": 42}, "interband_ε2": {"0.5 eV": 29, "0.75 eV": 65, "1 eV": 32, "1.25 eV": 27, "1.5 eV": 22, "2 eV": 13, "3 eV": 17, "5 eV": 6.2}, "plasmonic_quality_−ε1/ε2_at_633_nm": 0.11, "colour_CIELAB": {"L*": 72, "a*": 6, "b*": -5, "C*": 8}, "sunlight_absorbed_by_an_opaque_piece_percent": 46, "daylight_through_a_10_nm_film_percent": 33, "absorption_of_a_small_sphere_in_water_um2_per_um3": {"400 to 700 nm": 15, "700 to 1350 nm": 6.1}, "mean_interband_ε2_from_800_to_2500_nm": 37}, "ground_state": {"method": "r²SCAN", "program": "dft", "energy_above_hull_meV_per_atom": 97, "magnetic_order": "none"}, "notes_on_the_results": {"notes": ["The mean ε₁ first rises through zero at 0.42 eV, but with an ε₂ of 37 that is too damped to count as a plasmon. The lowest zero that is sharp, or has little loss, is the plasmon at 12.23 eV.", "Up to 8 eV, the mean ε₂ of the transitions between bands has local peaks of 69 at 0.7 eV, 18 at 2.9 eV and 9.0 at 5.3 eV. It is already over 1 at 0.3 eV, the lowest energy that is looked at, so no onset is given. A clear window, in which it stays under 1 just above the plasmon, is looked for only where the plasmon lies under 5 eV.", "Between 0.5 and 5 eV, a small sphere of it in water absorbs with its most prominent peak at 4.60 eV, where its cross-section for each volume is 76 μm² per μm³ and ε is −1.2 + 5.5i. The sphere's plasmon needs ε₁ near −3.5 and a small ε₂."]}, "run_times": {"this_property": ["r²SCAN single point with independent-particle optics (4 atoms, 9×9×9 k-mesh, 73 bands, k·p interpolation between the k-points): 27 s on 4 vCPUs (Intel Xeon)."]}}